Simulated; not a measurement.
{"formula": "Co2TiSi", "space_group": "Fm-3m", "property": "core-level shift in X-ray photoemission", "of": {"line": "Si 2p", "reference": "silicon, in space group 227"}, "method": {"name": "r²SCAN without spin–orbit coupling, with a core electron lifted to the Fermi level on one atom in a supercell of 32 atoms, and the valence electrons relaxed (ΔSCF). Our own script subtracts the reference crystal's result", "program": "VASP 6.6.1, with our DFT code and pydefect 0.10.1 for a charged supercell's images", "known_error": "Our only tests on magnets were ten lines of Fe, Co, Ni, NiO, Co₃Sn₂S₂, CuBi₂O₄ and VN (to which r²SCAN gives moments), of which divalent Cu's lay 1.5 eV below the measured one, and the others from 0.7 below to 0.4 above, while in ionic oxides without moments most lines were about 1 eV too high."}, "notes": ["The reference is counted from its valence band's top, so the shift is higher than it would be from its Fermi level, by up to its gap. The reference's hole is corrected for its periodic images, and that is subtracted with it.", "A positive shift is a higher binding energy than the reference's. The initial-state part is from the level's depth in the ground state, and the screening part is positive where the hole is screened less well than in the reference. Satellites, vibrations and surfaces are left out.", "The level's depth is from the crystal's own cell, and the screening part from two runs of the supercell with the same settings, with the hole and without. There the hole's atom is a species of its own, and the others may have softer PAW files.", "The reference was calculated at its measured structure.", "The remaining notes are on the crystal's structure and ground state.", "r²SCAN can give a metal moments that are too large, or that the real one lacks, and can choose the wrong order."], "values": {"binding_energy_from_the_fermi_level_eV": 99.49, "binding_energy_shift_eV": 0.7, "initial_state_part_eV": 0.76, "screening_part_eV": -0.06, "counted_from": "the Fermi level", "reference_counted_from": "the valence band's top"}, "structure": {"cell": {"a": 5.714}, "sites": [["Co", "8c", 0.25, 0.25, 0.25], ["Ti", "4a", 0, 0, 0], ["Si", "4b", 0.5, 0.5, 0.5]], "relaxed_in": "r²SCAN", "starting_structure": "a calculated one from the Materials Project"}, "ground_state": {"method": "r²SCAN", "program": "our DFT code", "energy_above_hull_meV_per_atom": 0, "magnetic_order": "ferromagnetic"}, "notes_on_the_results": {"notes": ["The spins were started in the crystal's ferromagnetic order. The reference, silicon, is calculated with no moments allowed, so any shift includes what the moments themselves do."]}, "run_times": {"this_property": ["Our DFT code, r²SCAN DFPT permittivity and Born charges with their ground state (2 atoms, 9×9×9 k-mesh, further k-points of its own for the field's response): 3 s on 4 vCPUs (AMD EPYC).", "pydefect, image-charge correction: 2 s on 4 vCPUs (AMD EPYC).", "Its runs, timed or not, include those on its reference."]}}